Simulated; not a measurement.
{"formula": "BaSr2Pt", "space_group": "Cc", "property": "Bader charges", "method": {"name": "r²SCAN, with Bader's analysis of the density", "program": "our DFT code", "known_error": "In our tests on over 100 crystals, our DFT code's and VASP's mean charges of an element differed by 0.01 e in the median, and by about 0.3 e at most, in perchlorates, where our DFT code's match a calculation with all the electrons."}, "notes": ["Sites are numbered by element in the order of the structure's list, and are given only where an element's atoms differ by 0.05 e or more.", "A Bader charge is not an oxidation state: in a salt it's usually smaller, and in an alloy it also counts how the atoms share the space.", "Our own script averages the atoms' charges, and gives any maximum of the density on a bond between two like atoms of a non-metal or metalloid to those atoms.", "Electrons between the atoms, as in an electride, count as an atom's unless the density has a maximum there.", "The values leave out spin–orbit coupling."], "values": {"mean_charges_e": {"Ba": 0.91, "Sr": 0.79, "Pt": -2.5}, "charges_of_unlike_sites_e": {"Sr1": 0.75, "Sr2": 0.83}, "mean_basin_volumes_Å3": {"Ba": 41.2, "Sr": 40.3, "Pt": 58.8}}, "structure": {"cell": {"a": 13.122, "b": 7.604, "c": 8.496, "beta": 121.55}, "sites": [["Ba", "4a", 0, 0.0799, 0], ["Sr", "4a", 0.1493, 0.4261, 0.4981], ["Sr", "4a", 0.3262, 0.1012, 0.9944], ["Pt", "4a", 0.0772, 0.2556, 0.7476]], "relaxed_in": "r²SCAN", "starting_structure": "a calculated one from the Alexandria database"}, "ground_state": {"method": "r²SCAN", "program": "our DFT code", "energy_above_hull_meV_per_atom": 16, "magnetic_order": "none"}, "run_times": {"this_property": ["Our DFT code, r²SCAN single point with Bader charges (8 atoms, 288 k-points): 23 s on 16 vCPUs (AMD EPYC)."]}}